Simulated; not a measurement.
{"formula": "RbK2LiI4", "space_group": "Cmcm", "property": "electric field gradients and quadrupole couplings", "method": {"name": "r²SCAN+rVV10", "program": "dft", "known_error": "In our tests on 74 crystals, 83 quadrupole couplings of various elements lay typically 10% from the measured ones, and within 25% four times in five, though small ones can be far off."}, "notes": ["The gradients are for atoms at rest. Vzz is the tensor's principal value of largest size. A coupling is the size of eQVzz/h, for the isotope's tabulated quadrupole moment Q (Stone, IAEA, INDC(NDS)-0833, 2021). A site's number counts its element's sites in the structure's order.", "Spin–orbit coupling is left out, which can move the gradients at and beside I. In our tests it moved some heavy elements' by next to nothing, and Bi's in Bi₂Se₃ by over half.", "The remaining notes are on the crystal's structure and ground state.", "The gap of a halide in r²SCAN+rVV10 is typically 25 to 35% too narrow, by our tests.", "With spin–orbit coupling a gap in r²SCAN+rVV10 is usually too narrow, so it needn't be nearer the real one than the gap without."], "values": {"sites": {"Rb": {"Vzz_1e21_V_per_m2": -0.71, "asymmetry": 0.62, "isotope": "87Rb", "quadrupole_coupling_size_MHz": 2.31, "highest_NQR_line_MHz": 1.23}, "K": {"Vzz_1e21_V_per_m2": 0.56, "asymmetry": 0.24, "isotope": "39K", "quadrupole_coupling_size_MHz": 0.823, "highest_NQR_line_MHz": 0.416}, "Li": {"Vzz_1e21_V_per_m2": -0.018, "asymmetry": 0.55, "isotope": "7Li", "quadrupole_coupling_size_MHz": 0.018, "highest_NQR_line_MHz": 0.009}, "I1": {"Vzz_1e21_V_per_m2": 2.26, "asymmetry": 0.36, "Vzz_axis": "at 58° to its shortest bond (to K)", "isotope": "127I", "quadrupole_coupling_size_MHz": 37.6, "highest_NQR_line_MHz": 11.0}, "I2": {"Vzz_1e21_V_per_m2": 10.7, "asymmetry": 0.67, "Vzz_axis": "along a", "isotope": "127I", "quadrupole_coupling_size_MHz": 178, "highest_NQR_line_MHz": 49.8}, "I3": {"Vzz_1e21_V_per_m2": 5.06, "asymmetry": 0.34, "Vzz_axis": "towards a neighbouring Li", "isotope": "127I", "quadrupole_coupling_size_MHz": 84.2, "highest_NQR_line_MHz": 24.7}}}, "structure": {"cell": {"a": 4.836, "b": 16.134, "c": 17.065}, "sites": [["Rb", "4c", 0, 0.1078, 0.25], ["K", "8f", 0, 0.3647, 0.054], ["Li", "4c", 0, 0.8363, 0.25], ["I", "4a", 0, 0, 0], ["I", "4c", 0, 0.4308, 0.25], ["I", "8f", 0, 0.2721, 0.6272]], "relaxed_in": "r²SCAN+rVV10", "starting_structure": "a calculated one from the Alexandria database"}, "ground_state": {"method": "r²SCAN+rVV10", "program": "dft", "energy_above_hull_meV_per_atom": 22, "magnetic_order": "none"}, "notes_on_the_results": {"notes": ["By Löwdin's projections, I1's p orbital along the axis of Vzz holds 1.92 electrons, and the two across it 1.92 each on average; I2's p orbital along the axis of Vzz holds 1.87 electrons, and the two across it 1.92 each on average; I3's p orbital along the axis of Vzz holds 1.89 electrons, and the two across it 1.92 each on average. These counts move charge from anions to cations, so they compare only between sites with like neighbours, and to about 0.03 electron. In our tests an imbalance of under 0.2 electron followed the gradient poorly."]}, "run_times": {"this_property": ["r²SCAN+rVV10 single point with electric field gradients (16 atoms, 80 k-points): 7 s on 16 vCPUs (AMD EPYC).", "r²SCAN+rVV10 single point (16 atoms, 80 k-points): 44 s on 16 vCPUs (Intel Xeon).", "Together these used 14 vCPU-minutes."]}}